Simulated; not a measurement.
{"formula": "LiTl2GaI4", "space_group": "P2/m", "property": "band gap", "method": {"name": "HSE06, without phonons or spin–orbit coupling, but for the values that name the coupling", "program": "dft", "known_error": "In our tests on ten halides of Tl or Pb, HSE06 without spin–orbit coupling missed the measured gap by 0.3 eV on average, either way."}, "notes": ["The change that spin–orbit coupling makes to the gap is from HSE06 made self-consistent with it.", "In our tests on five halides of Tl or Pb, HSE06's gap with the coupling was 0.4 to 1.0 eV narrower than the measured one.", "Coordinates of k are in the reciprocal axes of the conventional cell."], "values": {"band_gap_eV": 1.94, "gap_type": "indirect", "valence_top_at": "Γ", "conduction_bottom_at": "zone-boundary point k = (0.5, 0.5, −0.5)", "least_direct_gap_eV": 2.01, "least_direct_gap_at": "Γ", "band_gap_with_spin_orbit_eV": 1.72, "least_direct_gap_with_spin_orbit_eV": 1.81}, "structure": {"cell": {"a": 7.992, "b": 4.583, "c": 8.3, "beta": 108.37}, "sites": [["Li", "1a", 0, 0, 0], ["Tl", "1f", 0, 0.5, 0.5], ["Tl", "1g", 0.5, 0, 0.5], ["Ga", "1e", 0.5, 0.5, 0], ["I", "2m", 0.247, 0, 0.7793], ["I", "2n", 0.2274, 0.5, 0.2149]], "relaxed_in": "r²SCAN+rVV10", "starting_structure": "a calculated one from the Alexandria database"}, "ground_state": {"method": "r²SCAN+rVV10", "program": "dft", "energy_above_hull_meV_per_atom": 73, "band_gap_eV": 1.63, "band_gap_with_spin_orbit_eV": 1.42, "magnetic_order": "none"}, "run_times": {"this_property": ["HSE06 single point with band energies, 2 runs (8 atoms): 9 s (18 k-points, bands at 1 k-point) and 21 s (45 k-points, bands at 4 k-points) on 16 vCPUs (Intel Xeon).", "HSE06+SOC single point with band energies (8 atoms, 18 k-points, bands at 1 k-point): 76 s on 16 vCPUs (Intel Xeon).", "Together these used 28 vCPU-minutes."]}}